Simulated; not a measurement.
{"formula": "ZrRhIrIn", "space_group": "I-4m2", "property": "relaxed structure and formation energy", "method": {"name": "r²SCAN", "program": "our DFT code", "known_error": "On alloys and other crystals with few anions or none in our tests, it missed measured formation enthalpies by 0.05 eV per atom and volumes by 1.5% on average. Its competing phases and elements may have used one too. Put on one zero, their energies agreed within 0.13 meV per atom in nine of ten, but about one magnetic run in fifty ended in another state."}, "notes": ["A learned potential took the relaxation's first steps, and DFT finished it. No distortion of lower symmetry was looked for, except any that an order of spins or orbitals brings, so the crystal may be unstable against one.", "The values with spin–orbit coupling rest on a further run, with no atom moved. All the others leave it out. In our tests on six compounds, our DFT code and VASP differed by 0.01 eV per atom on average in the coupling's effect on the formation energy.", "The hull is built from a list of measured and predicted phases of these elements, in the same method. Most of those were relaxed by a learned potential and then loosely by DFT, which in a few left the potential's cell as it was.", "In our tests the cohesive energies of 22 transition metals missed by 0.4 eV per atom on average, and a compound carries its elements' errors in proportion.", "The states at the Fermi level are averaged over about 0.1 eV.", "The formation energy is relative to ω-Zr (lower in r²SCAN than its usual form), fcc Rh, fcc Ir and tetragonal In.", "Our list of phases has no other structure of this formula, so none was compared."], "values": {"formation_energy_eV_per_atom": -0.8, "energy_above_hull_meV_per_atom": 0, "cohesive_energy_eV_per_atom": 5.96, "band_gap_eV": 0.0, "states_at_fermi_level_per_eV_per_atom": 0.25, "unenhanced_sommerfeld_coefficient_mJ_per_K2_per_mol_of_atoms": 0.58, "density_g_per_cm3": 12.25, "volume_Å3_per_atom": 16.99, "magnetic_order": "none", "formation_energy_with_spin_orbit_eV_per_atom": -0.79, "band_gap_with_spin_orbit_eV": 0.0, "states_at_fermi_level_with_spin_orbit_per_eV_per_atom": 0.25, "dimensions_of_bonding": 3, "is_polar": false, "nearest_neighbours_Å": {"Rh–In": 2.82, "Zr–Ir": 2.82, "Zr–Rh": 2.82}, "neighbours": {"Zr": "4 Rh at 2.82 Å, 4 Ir at 2.82 Å and 4 In at 3.08 Å [cuboctahedron]", "Rh": "4 Zr at 2.82 Å, 4 In at 2.82 Å and 4 Ir at 3.08 Å [cuboctahedron]", "Ir": "4 Zr at 2.82 Å, 4 In at 2.82 Å and 4 Rh at 3.08 Å [cuboctahedron]", "In": "4 Rh at 2.82 Å, 4 Ir at 2.82 Å and 4 Zr at 3.08 Å [cuboctahedron]"}, "lowest_mixture_of_other_formulas": [{"formula": "Ir2ZrIn", "space_group": "I4/mmm", "share_of_atoms": 0.5, "formation_energy_eV_per_atom": -0.729, "structure_is_from": "OQMD"}, {"formula": "Rh2ZrIn", "space_group": "I4/mmm", "share_of_atoms": 0.5, "formation_energy_eV_per_atom": -0.85, "structure_is_from": "OQMD"}], "energy_above_that_mixture_meV_per_atom": -10}, "structure": {"cell": {"a": 4.355, "c": 7.164}, "sites": [["Zr", "2a", 0, 0, 0], ["Rh", "2c", 0, 0.5, 0.25], ["Ir", "2d", 0, 0.5, 0.75], ["In", "2b", 0, 0, 0.5]], "relaxed_in": "r²SCAN", "before_relaxation": {"source": "a calculated one from the Open Quantum Materials Database", "space_group": "I-4m2", "cell": {"a": 4.38, "c": 7.245}, "sites": [["Zr", "2a", 0, 0, 0], ["Rh", "2c", 0, 0.5, 0.25], ["Ir", "2d", 0, 0.5, 0.75], ["In", "2b", 0, 0, 0.5]]}}, "notes_on_the_results": {"notes": ["The relaxed crystal is itself among the listed phases, one from Alexandria.", "No lower state came from starting with parallel spins."]}, "run_times": {"relaxation_and_ground_state": ["The learned potential PET-MAD, first guess at the structure, which DFT may not use (4 atoms): 10 s on 4 vCPUs (Intel Xeon).", "Our DFT code, r²SCAN single point, 4 runs (4 atoms): from 6 s (8×8×8 k-mesh, light settings) to 10 s (8×8×8 k-mesh, spin-polarised, light settings) on 4 vCPUs (AMD EPYC), summing to 35 s.", "Our DFT code, r²SCAN relaxation (4 atoms, 600 k-points, 5 steps): 13 s on 4 vCPUs (AMD EPYC).", "Our DFT code, r²SCAN relaxation (4 atoms, 15×15×15 k-mesh, 5 steps): 21 s on 16 vCPUs (AMD EPYC).", "Our DFT code, r²SCAN single point with band energies (4 atoms, 9×9×9 k-mesh, bands at 307 k-points): 15 s on 4 vCPUs (AMD EPYC).", "Our DFT code, r²SCAN single point with density of states (4 atoms, 2,025 k-points): 19 s on 4 vCPUs (AMD EPYC).", "Our DFT code, r²SCAN+SOC single point with density of states (4 atoms, 2,025 k-points): 28 s on 16 vCPUs (AMD EPYC).", "Together these used 19 vCPU-minutes."]}}